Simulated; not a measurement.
{"formula": "Sc2Pt5Si3", "space_group": "Cmc2_1", "property": "electric field gradients and quadrupole couplings", "method": {"name": "r²SCAN", "program": "dft", "known_error": "These runs use's own PAW data, which differ from the ground state's."}, "notes": ["The gradients are for atoms at rest. Vzz is the tensor's principal value of largest size. A coupling is the size of eQVzz/h, for the isotope's tabulated quadrupole moment Q (Stone, IAEA, INDC(NDS)-0833, 2021). A site's number counts its element's sites in the structure's order.", "Spin–orbit coupling is left out, which can move the gradients at and beside Pt. In our tests it moved some heavy elements' by next to nothing, and Bi's in Bi₂Se₃ by over half."], "caution": "Some of these results are doubtful; see the notes after them.", "structure": {"cell": {"a": 4.157, "b": 22.824, "c": 6.66}, "sites": [["Sc", "4a", 0, 0.0201, 0], ["Sc", "4a", 0, 0.3257, 0.0202], ["Pt", "4a", 0, 0.1064, 0.3083], ["Pt", "4a", 0, 0.1918, 0.8571], ["Pt", "4a", 0, 0.2263, 0.2742], ["Pt", "4a", 0, 0.3774, 0.5288], ["Pt", "4a", 0, 0.4509, 0.1971], ["Si", "4a", 0, 0.102, 0.6744], ["Si", "4a", 0, 0.2726, 0.5883], ["Si", "4a", 0, 0.4482, 0.8054]], "relaxed_in": "r²SCAN", "starting_structure": "a calculated one from the Alexandria database"}, "values": {"sites": {"Sc1": {"Vzz_1e21_V_per_m2": -1.31, "asymmetry": 0.64, "isotope": "45Sc", "quadrupole_coupling_size_MHz": 6.95, "highest_NQR_line_MHz": 1.42}, "Sc2": {"Vzz_1e21_V_per_m2": 1.65, "asymmetry": 0.7, "isotope": "45Sc", "quadrupole_coupling_size_MHz": 8.77, "highest_NQR_line_MHz": 1.78}, "Pt1": {"Vzz_1e21_V_per_m2": 10.8, "asymmetry": 0.1, "Vzz_axis": "at 73° to its shortest bond (to Si)"}, "Pt2": {"Vzz_1e21_V_per_m2": 4.86, "asymmetry": 0.65, "Vzz_axis": "towards a neighbouring Si"}, "Pt3": {"Vzz_1e21_V_per_m2": 8.33, "asymmetry": 0.51, "Vzz_axis": "at 44° to its shortest bond (to Si)"}, "Pt4": {"Vzz_1e21_V_per_m2": 3.32, "asymmetry": 0.91, "Vzz_axis": "towards a neighbouring Si"}, "Pt5": {"Vzz_1e21_V_per_m2": 25.9, "asymmetry": 0.41, "Vzz_axis": "along c (towards a neighbouring Si)"}, "Si1": {"Vzz_1e21_V_per_m2": 2.67, "asymmetry": 0.12}, "Si2": {"Vzz_1e21_V_per_m2": 1.63, "asymmetry": 0.52}, "Si3": {"Vzz_1e21_V_per_m2": 2.69, "asymmetry": 0.46}}}, "ground_state": {"method": "r²SCAN", "program": "dft", "energy_above_hull_meV_per_atom": 76, "magnetic_order": "none"}, "notes_on_the_results": {"notes": ["At Pt4, a coarser mesh of k-points changes the gradient by 7%.", "By Löwdin's projections in the DFT code, Pt1's d orbitals hold 8.97 electrons, and dxy + dx²−y² − (dxz + dyz)/2 − dz² is 0.00, with z along the axis of Vzz; Pt3's d orbitals hold 8.99 electrons, and dxy + dx²−y² − (dxz + dyz)/2 − dz² is −0.03, with z along the axis of Vzz; Pt5's d orbitals hold 8.96 electrons, and dxy + dx²−y² − (dxz + dyz)/2 − dz² is −0.04, with z along the axis of Vzz. These counts move charge from anions to cations, so they compare only between sites with like neighbours, and to about 0.03 electron. A positive imbalance makes Vzz more positive, but uneven p orbitals, which aren't counted, often outweigh it.", "The gradient at Pt1, Pt2, Pt3, Pt4 and Pt5 is what is left of large parts that cancel.", "At Sc1, Sc2, Si1, Si2 and Si3, a coarser mesh of k-points may change the gradient by up to a quarter, or by 0.04 × 10²¹ V/m² where it is small.", "We haven't compared a gradient at Pt1, Pt2, Pt3, Pt4 and Pt5 with measurement, so the known error doesn't cover it.", "Where the asymmetry is near 1, Vzz's sign and axis say little."]}, "run_times": {"this_property": ["r²SCAN single point with electric field gradients (20 atoms, 630 k-points): 9.2 min on 4 vCPUs (Intel Xeon).", "r²SCAN single point with electric field gradients on a coarser k-mesh as a check (20 atoms, 336 k-points): 3.8 min on 4 vCPUs (Intel Xeon).", "r²SCAN single point (20 atoms, 336 k-points): 55 s on 16 vCPUs (Intel Xeon).", "Together these used 67 vCPU-minutes."]}}